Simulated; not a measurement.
{"formula": "CuRuF6", "space_group": "P-1", "property": "phonon spectrum", "method": {"name": "harmonic phonons by finite displacements in r²SCAN", "program": "The DFT code for the forces and phonopy 4.13 for the interpolation, with our own scripts for the force constants and sums", "known_error": "In our tests of r²SCAN on magnetic insulators, mostly with a U, the highest optical frequency at Γ, without any longitudinal shift, was typically 1% from the measured one and at worst 35% (17 crystals), and the entropy, which lacks the spins' part, up to 22% too low (4)."}, "notes": ["The force constants are from frozen waves at 8 distinct wavevectors, on a superlattice that is at least 9 Å across.", "On a superlattice under 10 Å across the displacements may be off by 5% or more, since it has few of the long waves on which they rest.", "The sums over the modes are given whether or not the crystal survives to each temperature, and leave out anharmonicity, thermal expansion and the spins' part.", "An instability between the calculated wavevectors could be missed, as could a weak one to a uniform strain.", "The Debye temperature is that of a Debye spectrum with the same mean frequency, and can lie far from the usual one, which rests on the sound waves.", "The dispersion's lines are in the reciprocal axes of the conventional cell, and run from Γ up to the wave that doubles the primitive cell. A point with * is interpolated, which is least sure for the lowest branches, and can make a real mode imaginary. On a superlattice under 10 Å across, a low mode with * can be off by half or more, as one was in our test of HfVGe. Without the LO–TO splitting, its longitudinal modes may be too low at ζ = 0, and any interpolated point is less sure.", "Wavevectors q are in the reciprocal axes of the conventional cell.", "The remaining notes are on the crystal's structure and ground state.", "r²SCAN can choose the wrong magnetic order, or give one to a crystal that really has none."], "caution": "Some of these results are doubtful; see the notes after them.", "values": {"has_imaginary_modes": false, "highest_frequency_cm-1": 643, "optical_frequencies_at_gamma_cm-1": [131, 134, 149, 177, 200, 209, 220, 232, 249, 263, 273, 278, 297, 386, 399, 476, 507, 544, 551, 596, 603], "frequencies_at_zone_boundary_cm-1": {"q = (0, 1/2, 0)": [54, 56, 111, 113, 125, 135, 184, 195, 202, 212, 222, 244, 268, 276, 280, 301, 386, 405, 505, 506, 547, 555, 574, 640], "q = (1/2, 1/2, 0)": [69, 82, 103, 111, 135, 137, 152, 184, 196, 220, 233, 244, 253, 271, 312, 344, 356, 360, 499, 522, 536, 554, 589, 643], "q = (1/2, 0, 1/2)": [72, 90, 107, 113, 131, 140, 170, 177, 196, 227, 230, 233, 257, 271, 281, 293, 396, 415, 474, 542, 558, 558, 584, 621], "q = (0, 0, 1/2)": [76, 87, 99, 117, 142, 142, 155, 196, 206, 214, 219, 248, 252, 270, 326, 336, 346, 354, 498, 525, 535, 558, 589, 640], "q = (1/2, 0, 0)": [77, 101, 109, 119, 126, 142, 156, 196, 201, 215, 230, 235, 252, 271, 316, 332, 355, 364, 498, 528, 546, 556, 591, 613], "q = (1/2, 1/2, 1/2)": [79, 89, 107, 112, 121, 133, 177, 187, 195, 214, 231, 247, 264, 271, 277, 285, 397, 416, 468, 537, 551, 566, 590, 618], "q = (0, 1/2, 1/2)": [82, 86, 108, 115, 136, 138, 161, 176, 198, 216, 241, 249, 260, 260, 324, 327, 347, 364, 502, 523, 539, 557, 592, 628]}, "dispersion_cm-1": {"(ζ, 0, 0)": {"ζ = 0": [0, 0, 0, 131, 134, 149, 177, 199, 209, 220, 232, 249, 263, 273, 278, 297, 385, 399, 476, 507, 544, 551, 596, 603], "ζ = 1/8*": [24, 31, 36, 132, 135, 148, 178, 197, 203, 223, 229, 246, 265, 269, 283, 303, 381, 395, 483, 505, 547, 552, 594, 605], "ζ = 1/4*": [47, 61, 68, 132, 139, 144, 175, 188, 205, 219, 228, 240, 260, 268, 300, 312, 370, 385, 499, 502, 551, 553, 592, 609], "ζ = 3/8*": [68, 86, 95, 127, 131, 146, 162, 191, 207, 213, 230, 235, 254, 270, 312, 323, 360, 372, 499, 517, 550, 555, 591, 612], "ζ = 1/2": [77, 101, 109, 119, 126, 142, 156, 196, 201, 215, 230, 235, 252, 271, 316, 332, 355, 364, 498, 528, 546, 556, 591, 613]}, "(0, ζ, 0)": {"ζ = 0": [0, 0, 0, 131, 134, 149, 177, 199, 209, 220, 232, 249, 263, 273, 278, 297, 385, 399, 476, 507, 544, 551, 596, 603], "ζ = 1/8*": [16, 17, 38, 126, 131, 154, 177, 201, 208, 216, 233, 243, 266, 271, 278, 298, 386, 400, 481, 507, 544, 551, 586, 616], "ζ = 1/4*": [33, 34, 74, 120, 126, 152, 182, 203, 206, 210, 231, 237, 269, 271, 278, 299, 386, 402, 492, 506, 546, 552, 579, 629], "ζ = 3/8*": [48, 49, 105, 114, 119, 145, 186, 197, 202, 211, 225, 241, 268, 275, 279, 301, 386, 404, 502, 506, 547, 554, 576, 637], "ζ = 1/2": [54, 56, 111, 113, 125, 135, 184, 195, 202, 212, 222, 244, 268, 276, 280, 301, 386, 405, 505, 506, 547, 555, 574, 640]}, "(0, 0, ζ)": {"ζ = 0": [0, 0, 0, 131, 134, 149, 177, 199, 209, 220, 232, 249, 263, 273, 278, 297, 385, 399, 476, 507, 544, 551, 596, 603], "ζ = 1/8*": [25, 29, 46, 125, 133, 149, 178, 199, 205, 219, 232, 249, 259, 274, 284, 300, 381, 394, 482, 505, 544, 553, 591, 612], "ζ = 1/4*": [47, 57, 86, 112, 132, 148, 175, 200, 201, 218, 227, 247, 255, 273, 302, 308, 369, 382, 494, 504, 543, 557, 588, 625], "ζ = 3/8*": [65, 82, 97, 121, 126, 146, 165, 197, 203, 217, 221, 247, 252, 271, 318, 323, 354, 367, 498, 515, 540, 558, 589, 636], "ζ = 1/2": [76, 87, 99, 117, 142, 142, 155, 196, 206, 214, 219, 248, 252, 270, 326, 336, 346, 354, 498, 525, 535, 558, 589, 640]}}, "density_of_states": {"bin_width_cm-1": 40, "percent_of_modes": [1, 5, 10, 11, 8, 12, 12, 6, 4, 5, 1, 1, 5, 10, 5, 4, 0]}, "mean_frequency_cm-1": 296, "mean_frequency_by_element_cm-1": {"Cu": 200, "Ru": 271, "F": 316}, "debye_temperature_of_the_mean_frequency_K": 568, "widest_gap_cm-1": 52, "branch_groups": [{"branches": 18, "range_cm-1": [0, 416], "kinetic_energy_percent": {"F": 71, "Cu": 16, "Ru": 12}}, {"branches": 4, "range_cm-1": [468, 566], "kinetic_energy_percent": {"F": 86, "Ru": 12}}, {"branches": 2, "range_cm-1": [574, 643], "kinetic_energy_percent": {"F": 84, "Ru": 15}}], "zero_point_energy_meV_per_atom": 55.0, "vibrational_free_energy_meV_per_atom": {"50 K": 55, "100 K": 53, "200 K": 41, "298 K": 21, "600 K": -79, "1000 K": -268}, "vibrational_entropy_J_per_K_mol_atoms": {"50 K": 1.8, "100 K": 6.4, "200 K": 15.8, "298 K": 23.4, "600 K": 39.0, "1000 K": 51.3}, "isochoric_heat_capacity_J_per_K_mol_atoms": {"50 K": 3.9, "100 K": 9.9, "200 K": 17.2, "298 K": 20.5, "600 K": 23.6, "1000 K": 24.5}, "isochoric_specific_heat_at_298_K_J_per_g_K": 0.589, "mean_on_site_force_constant_N_per_m": {"Cu": 197, "Ru": 675, "F": 144}, "rms_displacement_along_one_axis_at_298_K_Å": {"Cu": 0.095, "Ru": 0.085, "F": 0.118}, "rms_displacement_along_one_axis_at_0_K_Å": {"Cu": 0.043, "Ru": 0.035, "F": 0.064}, "rms_displacement_by_axis_at_298_K_Å": {"Cu": {"a": 0.092, "b": 0.097, "c": 0.087}, "Ru": {"a": 0.085, "b": 0.085, "c": 0.081}, "F": {"a": 0.115, "b": 0.115, "c": 0.117}}}, "structure": {"cell": {"a": 4.903, "b": 4.966, "c": 5.288, "alpha": 115.78, "beta": 90.05, "gamma": 117.91}, "sites": [["Cu", "1a", 0, 0, 0], ["Ru", "1f", 0.5, 0, 0.5], ["F", "2i", 0.1113, 0.8703, 0.26], ["F", "2i", 0.26, 0.8642, 0.7605], ["F", "2i", 0.4121, 0.5429, 0.2666]], "relaxed_in": "r²SCAN", "starting_structure": "a calculated one from the Open Quantum Materials Database"}, "ground_state": {"method": "r²SCAN", "program": "dft", "energy_above_hull_meV_per_atom": 0, "magnetic_order": "ferromagnetic"}, "notes_on_the_results": {"notes": ["With so small a gap the electrons are smeared by 0.15 eV, as a metal's are, which can put some of them across it.", "The band gap in r²SCAN is too small for Born charges, so the LO–TO splitting is left out near Γ, and the top of each band of modes may be too low. So may the highest frequency, and any gap between the bands may be too wide or not be real.", "The zone's boundary is listed only where a wave doubles the cell. The softest mode there has 38% of its kinetic energy on Ru, 36% on F and 25% on Cu, and moves the atoms mostly along a.", "The forces are those of its calculated ferromagnetic order at 0 K.", "The remaining notes are on the crystal's structure and ground state.", "The crystal's relaxation began in space group R-3 with 8 atoms in the primitive cell, and didn't keep that symmetry.", "The gap depends on the magnetic order: on the k-points of the final runs in r²SCAN, an order with opposed spins at +3.1 meV per Cu or Ru atom has a gap about 0.4 eV wider than the given order's.", "Without a U, the gap in r²SCAN of a compound with moments on an open d shell can be several times too narrow.", "The ground state leaves out spin–orbit coupling, which is strong on Ru, and can change or remove the moments, and with them the order and any gap."]}, "run_times": {"this_property": ["r²SCAN single point, 124 runs (spin-polarised): from 33 s (8 atoms, 10×10×10 k-mesh) to 1.7 min (16 atoms, 500 k-points) on 16 vCPUs (AMD EPYC), summing to 2.4 h.", "phonopy, phonon spectrum and thermal properties from given force constants (8 atoms): 2 s on 4 vCPUs (AMD EPYC).", "phonopy, phonon density of states from given force constants (8 atoms): 2 s on 4 vCPUs (AMD EPYC).", "phonopy, phonon dispersion from given force constants (8 atoms): 2 s on 4 vCPUs (AMD EPYC).", "Together these used 38 vCPU-hours."]}}